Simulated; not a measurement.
{"formula": "Ba8AgBi5", "space_group": "I-4", "property": "band gap under pressure", "method": {"name": "r²SCAN+rVV10, from cells of slightly less and more volume with the shape and atoms relaxed, at 0 K", "program": "dft", "known_error": "In our tests of r²SCAN on nine mostly stiff crystals without moments, the gap's dE/d ln V was on average 1.0 eV from the measured one and its dE/dP 7 meV per GPa, though a soft crystal's error per GPa can be many times that."}, "notes": ["The remaining notes are on the crystal's structure and ground state.", "The ground state's two gaps alone don't show whether spin–orbit coupling has inverted the bands.", "With spin–orbit coupling a gap in r²SCAN+rVV10 is usually too narrow, unless the bands are inverted, so it needn't be nearer the real one than the gap without."], "caution": "Some of these results are doubtful; see the notes after them.", "structure": {"cell": {"a": 10.583, "c": 10.557}, "sites": [["Ba", "8g", 0.0741, 0.1823, 0.312], ["Ba", "8g", 0.0751, 0.3301, 0.9492], ["Ag", "2a", 0, 0, 0], ["Bi", "2c", 0, 0.5, 0.25], ["Bi", "8g", 0.1294, 0.2515, 0.6296]], "relaxed_in": "r²SCAN+rVV10", "starting_structure": "a calculated one from the Alexandria database"}, "values": {"gap_slope_with_pressure_meV_per_GPa": -35.6, "gap_slope_with_log_volume_eV": 0.92, "least_direct_gap_slope_with_log_volume_eV": 1.2, "hydrostatic_bulk_modulus_GPa": 26.0}, "ground_state": {"method": "r²SCAN+rVV10", "program": "dft", "energy_above_hull_meV_per_atom": 1, "band_gap_eV": 0.9, "band_gap_with_spin_orbit_eV": 0.58, "magnetic_order": "none"}, "notes_on_the_results": {"notes": ["With 2% less and more volume (steps of 0.02 in ln V), and the shape and atoms relaxed, the pressure changes by +0.54 and −0.50 GPa, which is a bulk modulus of 26.0 GPa. Each 1% of volume changes a by 0.33% and c by 0.34%.", "The r²SCAN+rVV10 gap changes by −19 meV when squeezed and by +18 meV when stretched, so dE/d ln V is 0.92 eV and dE/dP is −35.6 meV per GPa.", "The least direct gap changes by −25 meV when squeezed and by +23 meV when stretched, so its dE/d ln V is 1.20 eV and its dE/dP is −46.1 meV per GPa.", "A slope of under 1 eV in the volume is within the method's error, so even its sign is unsure.", "Spin–orbit coupling may invert the bands, and these values, which leave it out, could then be far off.", "The remaining notes are on the crystal's structure and ground state.", "At its size, the gap in r²SCAN+rVV10 is typically 20 to 40% too narrow, by our tests, and can be under half the real one."]}, "run_times": {"this_property": ["r²SCAN+rVV10 relaxation in a fixed cell, 5 runs (14 atoms, 4×4×4 k-mesh): from 10 s (2 steps) to 19 s (3 steps) on 16 vCPUs (AMD EPYC), summing to 77 s.", "r²SCAN+rVV10 single point with band energies, 3 runs (14 atoms, bands at 11 k-points): from 6 s (32 k-points) to 10 s (45 k-points) on 16 vCPUs (AMD EPYC), summing to 23 s.", "Together these used 27 vCPU-minutes."]}}